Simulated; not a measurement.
{"molecule": "RuO2I", "what": "How iododioxoruthenium ionises, takes up an electron and breaks into ions, in the gas", "formula": "IO2Ru", "about": "Each species is calculated as one molecule in vacuum, in its lowest form found. Molecules are chosen to fill series, and some have never been made.", "series": ["The ions of MO2I, in the gas", "The ions of RuO2X, in the gas", "The ions of RuOₙI, in the gas", "The ions of RuO2Iₙ, in the gas", "Ions by the loss of O from MO2I, in the gas", "Ions by the loss of O from RuO2X, in the gas", "Ions by the loss of O from RuO2Iₙ, in the gas", "Ions by the loss of I from MO2I, in the gas", "Ions by the loss of X from RuO2X, in the gas", "Ions by the loss of I from RuOₙI, in the gas"], "method": {"program": "PySCF 2.15.1, with density fitting. Our own code converges most of its orbitals, by direct minimisation, moves the atoms, and does some of its sums in a faster order.", "structures": "Relaxed in ωB97X-D3(BJ) and def2-TZVP (def2-SVP on C and H past 12 atoms), with core potentials beyond Kr, and with diffuse s and p functions for an anion. Differences of its forces gave the harmonic vibrations. Hirshfeld's charges and spins rest on spherical, spin-restricted Hartree–Fock atoms in their ground configurations, with fractional fillings.", "search": "A neutral's shapes, conformers and spins were searched with the learned potential OrbMol-v2, and then with DFT. Each ion was relaxed in its likely spins, first in def2-SVP, from the neutral's structure, from forms that the potential proposed and, with up to 8 atoms, from stretched and bent ones. It's the lowest form that any start reached, even if its bonds changed. Other isomers weren't searched for, and may lie lower.", "energies": "Differences of single points on those structures, with all electrons and scalar relativity (X2C), in x2c-TZVPPall with diffuse s, p and d functions (on H, x2c-TZVPall with a diffuse s). Each electronic state is the lowest found in ωB97X-D3(BJ), and the other methods start from it. Open shells are unrestricted, and so is a singlet where that was found to lower it. The main method is ωB97M-V, whose VV10 term is added after convergence, and B2GP-PLYP is a double hybrid. Each species has the spin that is lowest in ωB97M-V, unless all three other functionals put another lower. PBE0, and r²SCAN more so, tend to spread a hole or an extra electron too widely, which makes such ions too stable. An anion counts only if it holds its electron, in ωB97M-V and at its own structure, since the energy of one that doesn't depends on the basis.", "CCSD(T)": "On BHandHLYP's determinant of the same state, in x2c-QZVPPall with diffuse s to f functions (on H, x2c-TZVPPall with diffuse s and p). The empty orbitals are cut to the natural ones with fillings over about 10⁻⁴, and MP2 adds the rest. The valence is correlated, with the outer core of groups 1 to 12 and the filled d shell of groups 13 and 14. It isn't extrapolated to a complete basis.", "shared_terms": "Every method's value includes the same spin–orbit shift, from two-component X2C with Boettger's screening, in a split-valence basis, with 30% exact and 70% non-collinear Slater exchange, whose spin part is scaled where a transition metal's spin would otherwise change. In tests that scaling itself lowered a state by up to 0.14 eV (2% of an ionisation energy), and which states had it isn't recorded. The shift can also miss much of a degenerate level's lowering, which matters most in small radicals of heavy metals. Adiabatic values and thresholds are for 0 K, with the same unscaled zero-point energies. Vertical ones have none. An affinity is positive where the anion lies below the neutral.", "neutrals_whose_search_was_refined_in_PBE0-D3(BJ)_in_dft": ["RuO2"]}, "checks_against_measurements": ["On 24 measured vertical ionisation energies of transition metals' compounds (d⁰ and d¹⁰ halides and oxides, metallocenes and two carbonyls), ωB97M-V is off by a mean of 0.22 eV (2.3%), which passes the limit of 5% that was set beforehand, as do its trends. It had no case like this one, so this counts as unchecked.", "On 23 measured adiabatic ionisation energies of transition metals' compounds (small oxides, carbonyls, Cp compounds and three monofluorides), ωB97M-V is off by a mean of 0.22 eV (2.9%), which passes the limit of 5% that was set beforehand, as do its trends. It had no case like this one, so this counts as unchecked.", "On 36 measured adiabatic electron affinities of transition metals' compounds (mostly oxides and carbonyls, with only two halides), ωB97M-V is off by a mean of 0.20 eV (9.8%), which passes the limit of 12% that was set beforehand, as do its trends. It had no case like this one, so this counts as unchecked.", "On 14 measured vertical detachment energies (two thirds of them of metal halides' closed-shell anions), ωB97M-V is off by a mean of 0.13 eV (2.7%), but that is too few to judge. It gave no value for 1 more. Its mean signed error is -2.0%, and its largest is 0.22 eV. Its differences between related molecules are 17% off, and 5 of the 5 that are clearly not zero have the right sign. The other methods' mean errors are PBE0-D3(BJ) 11.1% on 14, r²SCAN-D4 15.0% on 14, B2GP-PLYP-D3(BJ) 5.4% on 14, CCSD(T) 1.2% on 14.", "On 16 measured thresholds of dissociative ionisation (of halomethanes, three hydrides and three carbonyls), ωB97M-V is off by a mean of 0.25 eV (2.1%), which passes the limit of 3% that was set beforehand, as do its trends. It had no case like this one, so this counts as unchecked.", "Vertical affinities and the other thresholds have no check of their own."], "check_of_the_search": "120 of these molecules, of up to 25 atoms, were drawn at random and calculated again from other starts, with twice the search. Of 63 main-group ones, 59 kept their ionisation energies and adiabatic affinity within 0.05 eV (about 0.5% of an ionisation energy), and in 1 a value changed by over 0.2 eV or only one search found the ion. Of 57 with a transition metal, 54 kept their ionisation energies and adiabatic affinity within 0.05 eV (about 0.5% of an ionisation energy), and in none a value changed by over 0.2 eV or only one search found the ion.", "check_in_a_second_code": "Psi4 1.11 repeated ωB97M-V's single points for 56 small molecules drawn at random, from its own first guess and with no search for the electronic state. Of 99 adiabatic ionisation energies and affinities, 88 agree within 0.02 eV (about 0.2% of an ionisation energy, or 1% of an affinity), and 9 differ by over 0.1 eV. In 8 of those Psi4's total energies are the higher, as they would be if it stopped in a higher state. The median difference is 0.3 meV. ", "doubts": ["ωB97X-D3(BJ)'s bonds from iodine to heavy atoms are often 1 to 2% shorter than PBE0-D3(BJ)'s, and probably too short and stiff. We estimate that this lowers every method's vertical affinity and detachment energy by about 0.05 eV for each iodine, and by up to 0.3 eV (10 to 17%) in SnI4.", "Some of these results are doubtful; see the notes after them."], "ionisation": {"vertical_ionisation_energy": {"eV": {"ωB97M-V": 9.86, "PBE0-D3(BJ)": 9.72, "r²SCAN-D4": 9.52, "B2GP-PLYP-D3(BJ)": 9.6, "CCSD(T)": 9.66}, "agreement": "They agree on its sign, and span 0.34 eV (3% of ωB97M-V's).", "of_which_eV": {"spin–orbit": -0.08}}, "adiabatic_ionisation_energy": {"eV": {"ωB97M-V": 9.83, "PBE0-D3(BJ)": 9.72, "r²SCAN-D4": 9.55, "B2GP-PLYP-D3(BJ)": 9.73, "CCSD(T)": 9.73}, "agreement": "They agree on its sign, and span 0.28 eV (3% of ωB97M-V's).", "of_which_eV": {"zero-point": 0.0, "spin–orbit": -0.08}}, "the_ion's_relaxation_from_the_neutral's_structure_in_ωB97M-V_eV": -0.02, "the_orbital_that_is_emptied_in_ωB97M-V": {"percent_on": {"Ru 4d": 66, "O 2p": 19, "Ru 5s": 9, "I 5p": 4}, "rms_radius_Å": 1.3, "without_that_electron_it_is_a": "triplet"}}, "attachment": {"vertical_electron_affinity": {"eV": {"ωB97M-V": 3.36, "PBE0-D3(BJ)": 3.11, "r²SCAN-D4": 2.83, "B2GP-PLYP-D3(BJ)": 2.91, "CCSD(T)": 3.12}, "agreement": "They agree on its sign, and span 0.53 eV (16% of ωB97M-V's).", "of_which_eV": {"spin–orbit": -0.03}}, "adiabatic_electron_affinity": {"eV": {"ωB97M-V": 3.61, "PBE0-D3(BJ)": 3.33, "r²SCAN-D4": 3.07, "B2GP-PLYP-D3(BJ)": 3.19, "CCSD(T)": 3.41}, "agreement": "They agree on its sign, and span 0.54 eV (15% of ωB97M-V's).", "of_which_eV": {"zero-point": 0.01, "spin–orbit": -0.03}}, "anion's_vertical_detachment_energy": {"eV": {"ωB97M-V": 3.71, "PBE0-D3(BJ)": 3.41, "r²SCAN-D4": 3.1, "B2GP-PLYP-D3(BJ)": 3.14, "CCSD(T)": 3.4}, "agreement": "They agree on its sign, and span 0.61 eV (16% of ωB97M-V's).", "of_which_eV": {"spin–orbit": -0.04}}, "the_ion's_relaxation_from_the_neutral's_structure_in_ωB97M-V_eV": -0.24, "the_extra_electron's_orbital_in_the_relaxed_anion_in_ωB97M-V": {"percent_on": {"Ru 4d": 61, "I 5p": 23, "O 2p": 14}, "rms_radius_Å": 1.7, "without_that_electron_it_is_a": "doublet"}}, "breaking": {"a_threshold_is": "The least energy that an electron has to bring, for two parts at rest in their lowest forms. An ion can appear later than that, since no barrier or rate of breaking is calculated, and attachment happens only at the molecule's resonances, which aren't calculated either. A negative threshold means that the step gives out energy. To break a bond into neutrals or an ion pair, an electron usually has to excite the molecule first, which can take several eV more than the energy given. Only the breaks that are listed were calculated, and another, such as one within a ligand or the loss of H2 or HX, may need less.", "breaks": [{"parts": [{"species": "RuOI", "name": "iodooxoruthenium", "spins": {"RuOI": "quartet", "RuOI⁺": "singlet", "RuOI⁻": "quintet"}, "in_ωB97M-V_eV": {"adiabatic ionisation energy": 8.93, "adiabatic electron affinity": 2.66}}, {"species": "O", "name": "oxygen atom", "spins": {"O": "triplet", "O⁺": "quartet", "O⁻": "doublet"}, "in_ωB97M-V_eV": {"adiabatic ionisation energy": 13.79, "adiabatic electron affinity": 1.47}}], "thresholds": [{"bond dissociation energy at 0 K": "RuO2I → RuOI + O", "eV": {"ωB97M-V": 4.65, "PBE0-D3(BJ)": 4.76, "r²SCAN-D4": 5.38, "B2GP-PLYP-D3(BJ)": 5.52, "CCSD(T)": 5.3}, "agreement": "They agree on its sign, and span 0.87 eV (19% of ωB97M-V's).", "of_which_eV": {"zero-point": -0.1, "spin–orbit": -0.01}}, {"dissociative ionisation": "e⁻ + RuO2I → RuOI⁺ + O + 2 e⁻", "eV": {"ωB97M-V": 13.57, "PBE0-D3(BJ)": 13.72, "r²SCAN-D4": 14.28, "B2GP-PLYP-D3(BJ)": 14.3, "CCSD(T)": 14.06}, "agreement": "They agree on its sign, and span 0.73 eV (5% of ωB97M-V's).", "of_which_eV": {"zero-point": -0.09, "spin–orbit": -0.01}, "dissociation_energy_of_RuO2I⁺_into_these_in_ωB97M-V_eV": 3.74}, {"dissociative ionisation": "e⁻ + RuO2I → RuOI + O⁺ + 2 e⁻", "eV": {"ωB97M-V": 18.43, "PBE0-D3(BJ)": 18.59, "r²SCAN-D4": 19.07, "B2GP-PLYP-D3(BJ)": 19.17, "CCSD(T)": 18.8}, "agreement": "They agree on its sign, and span 0.74 eV (4% of ωB97M-V's).", "of_which_eV": {"zero-point": -0.1, "spin–orbit": -0.01}, "dissociation_energy_of_RuO2I⁺_into_these_in_ωB97M-V_eV": 8.6}, {"dissociative attachment": "e⁻ + RuO2I → RuOI⁻ + O", "eV": {"ωB97M-V": 1.99, "PBE0-D3(BJ)": 2.22, "r²SCAN-D4": 2.94, "B2GP-PLYP-D3(BJ)": 3.06, "CCSD(T)": 2.71}, "agreement": "They agree on its sign, and span 1.07 eV (54% of ωB97M-V's).", "of_which_eV": {"zero-point": -0.11, "spin–orbit": 0.0}, "dissociation_energy_of_RuO2I⁻_into_these_in_ωB97M-V_eV": 5.6}, {"dissociative attachment": "e⁻ + RuO2I → RuOI + O⁻", "eV": {"ωB97M-V": 3.18, "PBE0-D3(BJ)": 3.4, "r²SCAN-D4": 3.89, "B2GP-PLYP-D3(BJ)": 4.14, "CCSD(T)": 3.91}, "agreement": "They agree on its sign, and span 0.96 eV (30% of ωB97M-V's).", "of_which_eV": {"zero-point": -0.1, "spin–orbit": -0.02}, "dissociation_energy_of_RuO2I⁻_into_these_in_ωB97M-V_eV": 6.79}, {"ion pair": "e⁻ + RuO2I → RuOI⁺ + O⁻ + e⁻", "eV": {"ωB97M-V": 12.1, "PBE0-D3(BJ)": 12.35, "r²SCAN-D4": 12.79, "B2GP-PLYP-D3(BJ)": 12.92, "CCSD(T)": 12.66}, "agreement": "They agree on its sign, and span 0.82 eV (7% of ωB97M-V's).", "of_which_eV": {"zero-point": -0.09, "spin–orbit": -0.01}}]}, {"parts": [{"species": "RuO2", "name": "ruthenium dioxide", "spins": {"RuO2": "singlet", "RuO2⁺": "doublet", "RuO2⁻": "doublet"}, "in_ωB97M-V_eV": {"adiabatic ionisation energy": 10.07, "adiabatic electron affinity": 2.26}}, {"species": "I", "name": "iodine atom", "spins": {"I": "doublet", "I⁺": "triplet", "I⁻": "singlet"}, "in_ωB97M-V_eV": {"adiabatic ionisation energy": 10.32, "adiabatic electron affinity": 2.92}}], "thresholds": [{"bond dissociation energy at 0 K": "RuO2I → RuO2 + I", "eV": {"ωB97M-V": 1.88, "PBE0-D3(BJ)": 2.36, "r²SCAN-D4": 2.84, "B2GP-PLYP-D3(BJ)": 2.52, "CCSD(T)": 2.28}, "agreement": "They agree on its sign, and span 0.96 eV (51% of ωB97M-V's).", "of_which_eV": {"zero-point": -0.04, "spin–orbit": -0.25}}, {"dissociative ionisation": "e⁻ + RuO2I → RuO2⁺ + I + 2 e⁻", "eV": {"ωB97M-V": 11.95, "PBE0-D3(BJ)": 12.25, "r²SCAN-D4": 12.39, "B2GP-PLYP-D3(BJ)": 12.61, "CCSD(T)": 12.12}, "agreement": "They agree on its sign, and span 0.66 eV (6% of ωB97M-V's).", "of_which_eV": {"zero-point": -0.03, "spin–orbit": -0.32}, "dissociation_energy_of_RuO2I⁺_into_these_in_ωB97M-V_eV": 2.12}, {"dissociative ionisation": "e⁻ + RuO2I → RuO2 + I⁺ + 2 e⁻", "eV": {"ωB97M-V": 12.2, "PBE0-D3(BJ)": 12.72, "r²SCAN-D4": 13.22, "B2GP-PLYP-D3(BJ)": 12.79, "CCSD(T)": 12.54}, "agreement": "They agree on its sign, and span 1.02 eV (8% of ωB97M-V's).", "of_which_eV": {"zero-point": -0.04, "spin–orbit": -0.46}, "dissociation_energy_of_RuO2I⁺_into_these_in_ωB97M-V_eV": 2.37}, {"dissociative attachment": "e⁻ + RuO2I → RuO2⁻ + I", "eV": {"ωB97M-V": -0.38, "PBE0-D3(BJ)": 0.08, "r²SCAN-D4": 0.47, "B2GP-PLYP-D3(BJ)": 0.4, "CCSD(T)": 0.01}, "agreement": "They disagree on its sign, and span 0.85 eV (224% of ωB97M-V's).", "of_which_eV": {"zero-point": -0.05, "spin–orbit": -0.26}, "dissociation_energy_of_RuO2I⁻_into_these_in_ωB97M-V_eV": 3.22}, {"dissociative attachment": "e⁻ + RuO2I → RuO2 + I⁻", "eV": {"ωB97M-V": -1.04, "PBE0-D3(BJ)": -0.61, "r²SCAN-D4": -0.16, "B2GP-PLYP-D3(BJ)": -0.4, "CCSD(T)": -0.66}, "agreement": "They agree on its sign, and span 0.88 eV (85% of ωB97M-V's).", "of_which_eV": {"zero-point": -0.04, "spin–orbit": 0.05}, "dissociation_energy_of_RuO2I⁻_into_these_in_ωB97M-V_eV": 2.56}, {"ion pair": "e⁻ + RuO2I → RuO2⁺ + I⁻ + e⁻", "eV": {"ωB97M-V": 9.03, "PBE0-D3(BJ)": 9.28, "r²SCAN-D4": 9.39, "B2GP-PLYP-D3(BJ)": 9.69, "CCSD(T)": 9.18}, "agreement": "They agree on its sign, and span 0.66 eV (7% of ωB97M-V's).", "of_which_eV": {"zero-point": -0.03, "spin–orbit": -0.02}}]}], "notes": ["In ωB97M-V the lowest dissociative ionisation here is e⁻ + RuO2I → RuO2⁺ + I + 2 e⁻, at 11.95 eV. It's the lowest in the other methods too.", "In ωB97M-V the lowest dissociative attachment here is e⁻ + RuO2I → RuO2 + I⁻, at -1.04 eV. It's the lowest in the other methods too."]}, "structures": [{"species": "RuO2I", "spin": "doublet", "⟨S²⟩_in_ωB97M-V": 0.76, "spins_relaxed": ["doublet", "quartet"], "starts_relaxed": {"by the learned potential": 22, "by DFT": 10}, "in_ωB97X-D3(BJ)": {"parts": [{"part": "Ru", "count": 1, "Hirshfeld_charge_e": 0.61, "Hirshfeld_spin": 0.6}, {"part": "O", "count": 2, "distances_Å": {"Ru–O": 1.642}, "Hirshfeld_charge_e": -0.28, "Hirshfeld_spin": 0.09}, {"part": "I", "count": 1, "distances_Å": {"Ru–I": 2.49}, "Hirshfeld_charge_e": -0.06, "Hirshfeld_spin": 0.22}], "angles_degrees": {"I–Ru–O": [115], "O–Ru–O": [131]}, "zero_point_energy_eV": 0.182, "harmonic_wavenumbers_cm⁻¹": "129 140 226 352 1012 1084", "atoms_Å": "Ru 0.000 0.000 0.000; O -0.215 0.653 -1.491; O -1.068 -0.268 1.219; I 2.336 -0.705 0.495"}}, {"species": "RuO2I⁺", "spin": "triplet", "⟨S²⟩_in_ωB97M-V": 2.01, "spins_relaxed": ["singlet", "triplet"], "electronic_energies_of_other_low_spins_over_this_one_eV": {"singlet": {"ωB97M-V": 0.01, "PBE0-D3(BJ)": 0.03, "r²SCAN-D4": 0.01, "B2GP-PLYP-D3(BJ)": 0.1, "note": "This is a mixture of spins (⟨S²⟩ is 0.90 in ωB97M-V), so the pure singlet's gap may differ much. It's probably about twice as large."}}, "starts_relaxed": {"by the learned potential": 40, "by DFT": 16}, "in_ωB97X-D3(BJ)": {"parts": [{"part": "Ru", "count": 1, "Hirshfeld_charge_e": 0.88, "Hirshfeld_spin": 0.98}, {"part": "O", "count": 2, "distances_Å": {"Ru–O": 1.63}, "Hirshfeld_charge_e": -0.16, "Hirshfeld_spin": 0.13}, {"part": "I", "count": 1, "distances_Å": {"Ru–I": 2.501}, "Hirshfeld_charge_e": 0.44, "Hirshfeld_spin": 0.77}], "angles_degrees": {"I–Ru–O": [112], "O–Ru–O": [132]}, "zero_point_energy_eV": 0.18, "harmonic_wavenumbers_cm⁻¹": "92 139 220 318 1038 1103", "atoms_Å": "Ru 0.000 0.000 0.000; O -0.206 0.463 -1.549; O -1.048 -0.477 1.154; I 2.295 -0.911 0.398"}}, {"species": "RuO2I⁻", "spin": "singlet", "spins_relaxed": ["singlet", "triplet", "quintet"], "starts_relaxed": {"by the learned potential": 28, "by DFT": 16}, "in_ωB97X-D3(BJ)": {"parts": [{"part": "Ru", "count": 1, "Hirshfeld_charge_e": 0.3}, {"part": "O", "count": 2, "distances_Å": {"Ru–O": 1.667}, "Hirshfeld_charge_e": -0.44}, {"part": "I", "count": 1, "distances_Å": {"Ru–I": 2.604}, "Hirshfeld_charge_e": -0.42}], "angles_degrees": {"I–Ru–O": [111], "O–Ru–O": [139]}, "zero_point_energy_eV": 0.175, "harmonic_wavenumbers_cm⁻¹": "130 193 197 314 961 1031", "atoms_Å": "Ru 0.000 0.000 0.000; O -0.206 0.668 -1.513; O -0.909 -0.351 1.353; I 2.480 -0.710 0.355"}}], "notes_on_the_results": {"doubts": ["ωB97M-V is 0.73 eV from CCSD(T) for e⁻ + RuO2I → RuOI + O⁻ (and over 0.35 eV for 8 more thresholds), so the main value is unsure.", "CCSD(T) is unsure, since its triples move it by 1.28 eV for e⁻ + RuO2I → RuOI⁻ + O (and over 0.6 eV for 4 more thresholds).", "The spin–orbit shift, which is only rough for a transition metal's ions, is 0.46 eV for e⁻ + RuO2I → RuO2 + I⁺ + 2 e⁻ (and over 0.3 eV for 1 more threshold).", "The singlet of RuO2I⁺ lies too close to its triplet to be sure of its spin.", "The doublet of RuOI lies too close to its quartet to be sure of its spin.", "The methods disagree on the spin of RuOI⁺: the quintet is lower in r²SCAN-D4, by up to 0.09 eV. The relaxed RuOI⁺ is taken as the singlet in every method.", "In ωB97M-V, RuOI⁺ is a mixture of spins (⟨S²⟩ is 0.18, against 0.00 for a pure singlet), and no energy is corrected for that.", "In B2GP-PLYP-D3(BJ) the adiabatic ionisation energy is above the vertical one, by up to 0.13 eV in electronic energy, which a method's own lowest structures and states couldn't give. These are single points on ωB97X-D3(BJ)'s, so at least one of the two values is poor there."]}, "run_times": ["search over shapes, conformers and spins, with the learned potential OrbMol-v2, 2 runs (3 to 4 atoms): 11 to 13 s each on 4 vCPUs (AMD EPYC).", "ωB97X-D3(BJ) relaxations of a neutral species, with its vibrations, and its single points in four functionals and with spin–orbit coupling, and its ions at that structure, its Hartree–Fock orbitals and its dipole in small fields, in PySCF, 5 runs (1 to 4 atoms): 36 to 1,373 s each on 4 vCPUs (AMD EPYC).", "CCSD(T) in a quadruple-zeta basis, in PySCF, 6 runs (4 atoms): 113 to 743 s each on 16 vCPUs (AMD EPYC, Intel Xeon).", "search over the ions' shapes, conformers and spins, with the learned potential OrbMol-v2, 3 runs (3 to 4 atoms): 16 to 26 s each on 4 vCPUs (AMD EPYC).", "ωB97X-D3(BJ) relaxations of a cation, with its vibrations, and its single points in four functionals and with spin–orbit coupling, in PySCF, 5 runs (1 to 4 atoms): 7 to 959 s each on 4 vCPUs (AMD EPYC, Intel Xeon).", "ωB97X-D3(BJ) relaxations of an anion, with its vibrations, and its single points in four functionals and with spin–orbit coupling, in PySCF, 5 runs (1 to 4 atoms): 10 to 1,251 s each on 4 vCPUs (AMD EPYC, Intel Xeon).", "CCSD(T) in a quadruple-zeta basis, in PySCF, 12 runs (3 atoms): 50 to 531 s each on 8 vCPUs (AMD EPYC, Intel Xeon).", "CCSD(T) in a quadruple-zeta basis, in PySCF, 6 runs (1 atoms): 5 to 45 s each on 4 vCPUs (AMD EPYC)."]}